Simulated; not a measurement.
{"formula": "Y2CBr2", "space_group": "P-3m1", "property": "Bader charges", "method": {"name": "r²SCAN+rVV10, with Bader's analysis of the density", "program": "our DFT code", "known_error": "In our tests on over 100 crystals, our DFT code's and VASP's mean charges of an element differed by 0.01 e in the median, and by about 0.3 e at most, in perchlorates, where our DFT code's match a calculation with all the electrons."}, "notes": ["A Bader charge is not an oxidation state: in a salt it's usually smaller, and in an alloy it also counts how the atoms share the space.", "Our own script averages the atoms' charges, and gives any maximum of the density on a bond between two like atoms of a non-metal or metalloid to those atoms.", "The remaining notes are on the crystal's structure and ground state.", "The gap in r²SCAN+rVV10 is typically 20 to 30% too narrow, by our tests."], "structure": {"cell": {"a": 3.75, "c": 9.727}, "sites": [["Y", "2d", "1/3", "2/3", 0.1369], ["C", "1a", 0, 0, 0], ["Br", "2d", "1/3", "2/3", 0.6658]], "relaxed_in": "r²SCAN+rVV10", "starting_structure": "a calculated one, made by putting other elements into a structure from the Materials Project or the Crystallography Open Database and relaxing it with the learned potential PET-OMat"}, "values": {"mean_charges_e": {"Y": 1.89, "C": -2.31, "Br": -0.73}, "mean_basin_volumes_Å3": {"Y": 14.4, "C": 21.5, "Br": 34.0}}, "ground_state": {"method": "r²SCAN+rVV10", "program": "our DFT code", "energy_above_hull_meV_per_atom": 0, "magnetic_order": "none"}, "run_times": {"this_property": ["Our DFT code, r²SCAN+rVV10 single point with Bader charges (5 atoms, 400 k-points): 12 s on 4 vCPUs (Intel Xeon)."]}}